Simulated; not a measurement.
{"formula": "Ba2Sr3CaS6", "space_group": "C2/m", "property": "electronic permittivity and Born charges", "method": {"name": "HSE06 perturbation theory, with the ions held, on the structure from r²SCAN+rVV10", "program": "dft", "known_error": "In our tests of HSE06 on 19 crystals without moments, the electronic permittivity was typically 2% from the measured one, and at worst 35% too low."}, "notes": ["The indices and the reflectance, at normal incidence, hold well below the gap and above the vibrations, and the polarisability is by Clausius and Mossotti's relation. A single permittivity is a mean over directions, and the single index and the reflectance follow from the mean electronic permittivity. The principal indices are listed lowest first, and the birefringence is their spread.", "Tensors have x along a and y in the plane of a and b, and a Born tensor is that of the atom at its site's listed position, with a row for each direction of the field. An element's sites are numbered in the structure's order.", "The structure's stability wasn't tested in HSE06.", "The remaining notes are on the crystal's structure and ground state.", "The gap in r²SCAN+rVV10 is typically 20 to 30% too narrow, by our tests."], "structure": {"cell": {"a": 7.473, "b": 12.942, "c": 7.46, "beta": 109.53}, "sites": [["Ba", "4g", 0, 0.1667, 0], ["Sr", "2c", 0, 0, 0.5], ["Sr", "4h", 0, 0.3332, 0.5], ["Ca", "2b", 0, 0.5, 0], ["S", "4i", 0.2681, 0, 0.2525], ["S", "8j", 0.2442, 0.3412, 0.2561]], "relaxed_in": "r²SCAN+rVV10", "starting_structure": "a calculated one from the Alexandria database"}, "values": {"electronic_permittivity": 4.3, "refractive_index": 2.07, "principal_refractive_indices": [2.073, 2.075, 2.075], "birefringence": 0.002, "reflectance_below_the_gap": 0.122, "electronic_polarisability_Å3_per_formula_unit": 42.5, "electronic_permittivity_tensor": [[4.3, 0, 0], [0, 4.31, 0], [0, 0, 4.3]], "born_charges_e": [{"site": "Ba", "mean": 2.56, "tensor": [[2.59, 0, 0.01], [0, 2.6, 0], [0, 0, 2.5]]}, {"site": "Sr1", "mean": 2.38, "tensor": [[2.42, 0, 0.1], [0, 2.32, 0], [0.1, 0, 2.4]]}, {"site": "Sr2", "mean": 2.38, "tensor": [[2.34, 0, -0.05], [0, 2.39, 0], [-0.04, 0, 2.39]]}, {"site": "Ca", "mean": 2.32, "tensor": [[2.3, 0, -0.01], [0, 2.28, 0], [0, 0, 2.39]]}, {"site": "S1", "mean": -2.42, "tensor": [[-2.38, 0, -0.04], [0, -2.47, 0], [-0.04, 0, -2.41]]}, {"site": "S2", "mean": -2.43, "tensor": [[-2.45, -0.05, 0.02], [-0.03, -2.41, -0.03], [0.02, -0.03, -2.44]]}]}, "ground_state": {"method": "r²SCAN+rVV10", "program": "dft", "energy_above_hull_meV_per_atom": 36, "magnetic_order": "none"}, "run_times": {"this_property": ["HSE06 single point (12 atoms, 18 k-points): 13 s on 16 vCPUs (AMD EPYC).", "HSE06 DFPT permittivity and Born charges with their ground state (12 atoms, 18 k-points, further k-points of its own for the field's response): 69 s on 32 vCPUs (AMD EPYC).", "Together these used 40 vCPU-minutes."]}}